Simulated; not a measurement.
{"formula": "Zr6ZnSn2", "space_group": "P-62m", "property": "orbital make-up of the electronic states", "method": {"name": "r²SCAN, with Löwdin's projections of the states", "program": "our DFT code", "known_error": "In our tests on 61 crystals, our DFT code and VASP agreed within 0.05 eV on a centre and 1 point on a share nine times in ten, but another choice of orbitals often changes a share by 10 to 60% of itself, and typically moves a centre by 0.1 eV, or by 0.3 for an early metal's d and 0.7 for a metal's p."}, "notes": ["Our DFT code projects the states on free atoms' orbitals, made orthogonal by Löwdin's method, and our own script averages over energy, so counts and shares are approximate.", "A shell's centre is the mean energy of the middle 80% of its filled states, over all its element's atoms, and its marks are the means around their 10% and 90% points. Its count includes its share of the bonds, so a formally empty shell has one too.", "In our tests against measurement (in arXiv:1505.05245 and arXiv:2007.11150), r²SCAN put the d states of Zn and Cd 1.6 to 3.2 eV too high.", "Energies are from the Fermi level, and states are counted down to −17 eV. A shell may have gaps between its marks, so its centre is a mean and needn't be a level. Weight in a distant band can pull a mark far out, and the centre too.", "Densities of states are of both spins, and are converged to about 5%, except beside narrow peaks and in dips. Those at the Fermi level are averaged over about 0.1 eV, so beside a steep edge they take in its tail.", "The rest of the states lies in shells that aren't named, such as most elements' outer s, or in no orbital, as between the atoms. Most metals' empty p shells aren't projected on, so their neighbours' counts and shares take in part of that weight.", "These states are calculated without spin–orbit coupling, which would split Sn 5p."], "values": {"filled_shells": {"Zr 4d": {"electrons_per_atom": 3.1, "centre_eV": -1.22, "lower_mark_eV": -4.1, "upper_mark_eV": -0.2}, "Zn 3d": {"electrons_per_atom": 9.9, "centre_eV": -7.08, "lower_mark_eV": -7.2, "upper_mark_eV": -7.0}, "Sn 5s": {"electrons_per_atom": 1.3, "centre_eV": -7.69, "lower_mark_eV": -8.5, "upper_mark_eV": -5.2}, "Sn 5p": {"electrons_per_atom": 3.1, "centre_eV": -2.41, "lower_mark_eV": -3.8, "upper_mark_eV": -0.8}}, "states_at_the_fermi_level_per_eV_per_atom": 0.93, "mean_states_per_eV_per_atom_in_ranges_from_the_fermi_level": {"−1.5 to 0 eV": 1.18, "−0.3 to 0 eV": 1.18, "0 to 0.3 eV": 0.71, "0 to 1.5 eV": 0.75}, "shares_at_the_fermi_level_percent": {"Zr 4d": 85, "Sn 5p": 4, "Zn 3d": 1, "the rest": 9}, "states_at_the_fermi_level_per_eV_per_atom_of_its_element": {"Zr 4d": 1.2, "Zn 3d": 0.053, "Sn 5s": 0.015, "Sn 5p": 0.17}}, "structure": {"cell": {"a": 7.788, "c": 3.8}, "sites": [["Zr", "3f", 0.399, 0, 0], ["Zr", "3g", 0.7518, 0, 0.5], ["Zn", "1a", 0, 0, 0], ["Sn", "2d", "1/3", "2/3", 0.5]], "relaxed_in": "r²SCAN", "starting_structure": "a calculated one from the Alexandria database"}, "ground_state": {"method": "r²SCAN", "program": "our DFT code", "energy_above_hull_meV_per_atom": 17, "magnetic_order": "none"}, "notes_on_the_results": {"notes": ["Within 1.5 eV of the Fermi level the density of states, per eV and atom and averaged over about 0.1 eV, is highest (1.96) at −0.35 eV. It stays above half of that from −0.78 to −0.08 eV. Within 1.5 eV of the Fermi level it is lowest (0.29) at +0.85 eV."]}, "run_times": {"this_property": ["Our DFT code, r²SCAN single point with density of states (9 atoms, 324 k-points, 1,700-point k-mesh for the density of states): 24 s on 16 vCPUs (AMD EPYC)."]}}